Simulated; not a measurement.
{"formula": "AgHg2BSe4", "space_group": "I-4", "property": "piezoelectric response", "method": {"name": "r²SCAN+rVV10, from the Berry phases and stresses of strained cells, the Born charges and the vibrations at Γ, at 0 K, with the response to a field in r²SCAN", "program": "dft", "known_error": "In our tests of r²SCAN on three crystals like wurtzite, d₃₃ was 2 to 20% from the measured one, and a soft crystal's coefficients, or those whose electrons' and atoms' parts largely cancel, can be much further off."}, "notes": ["The coefficients are the independent ones of one domain, in Voigt's notation, with x along a and y in the plane of a and b. e is for a held strain, and d for a free crystal.", "The values leave out spin–orbit coupling.", "The remaining notes are on the crystal's structure and ground state.", "r²SCAN+rVV10 puts Cu's and Ag's filled d levels too high, so such a compound's gap is typically 0.6 to 1.1 eV too narrow, and can close.", "With spin–orbit coupling a gap in r²SCAN+rVV10 is usually too narrow, so it needn't be nearer the real one than the gap without."], "values": {"largest_longitudinal_e_C_per_m2": null, "largest_longitudinal_d_pC_per_N": null, "largest_shear_d_pC_per_N": null, "size_of_hydrostatic_d_pC_per_N": null, "largest_longitudinal_g_mV_m_per_N": null, "largest_thickness_coupling_k2_percent": null, "largest_shear_thickness_coupling_k2_percent": null, "largest_clamped_film_e31f_C_per_m2": null, "largest_harvesting_figure_GPa": null, "e_C_per_m2": null, "d_pC_per_N": null}, "structure": {"cell": {"a": 5.777, "c": 11.376}, "sites": [["Ag", "2a", 0, 0, 0], ["Hg", "2b", 0, 0, 0.5], ["Hg", "2c", 0, 0.5, 0.25], ["B", "2d", 0, 0.5, 0.75], ["Se", "8g", 0.1994, 0.2916, 0.8583]], "relaxed_in": "r²SCAN+rVV10", "starting_structure": "a calculated one from the Alexandria database"}, "ground_state": {"method": "r²SCAN+rVV10", "program": "dft", "energy_above_hull_meV_per_atom": 49, "magnetic_order": "none"}, "notes_on_the_results": {"notes": ["No reliable coefficients were found. With the atoms free, the lowest eigenvalue of the elastic constants, which counts a shear's constant twice, is −67.1 GPa. That rests on the vibration at 5 cm⁻¹, a small error in which would change it greatly, so the calculation can't tell whether the crystal is mechanically stable. The lowest eigenvalue belongs to the strain ε₄, with x along a and y in the plane of a and b. What the strained cells gave in r²SCAN+rVV10 follows. Those numbers are for a cell that is held in this shape, and don't count as results. Elastic constants, with the atoms free and no field: C₁₁ = 81.2, C₁₂ = 56.7, C₁₃ = 56.8, C₃₃ = 79.4, C₄₄ = −33.6, C₆₆ = 25.3 and C₁₆ = 0.2 GPa. Piezoelectric stress coefficients, with x along a and y in the plane of a and b: e₁₄ = 1.35, e₁₅ = 1.00, e₃₁ = −0.13 and e₃₆ = 0.21 C/m². In r²SCAN+rVV10 the least direct gap is only 0.10 eV, under our limit of 0.3 eV, below which the response to a field may not be converged."]}, "run_times": {"this_property": ["r²SCAN+rVV10 finite-difference Γ-point phonons with their ground state, 2 runs (8 atoms): 1.8 min (200 k-points) and 7.2 min (800 k-points) on 16 vCPUs (AMD EPYC).", "r²SCAN DFPT permittivity and Born charges with their ground state (8 atoms, 200 k-points, 600-point k-mesh for the density and further k-points of its own for the field's response): 2.1 min on 16 vCPUs (AMD EPYC).", "r²SCAN+rVV10 single point with Berry-phase polarisation, 5 runs (8 atoms, 8×8×8 k-mesh): 52 to 83 s each on 16 vCPUs (AMD EPYC), summing to 5.8 min.", "Together these used 4.5 vCPU-hours."]}}